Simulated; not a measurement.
{"formula": "CoAlW2O8", "space_group": "P-1", "property": "band gap", "method": {"name": "HSE06, without phonons or spin–orbit coupling", "program": "dft", "known_error": "In our tests on 44 magnetic insulators of 3d metals, HSE06 missed the measured gap, mostly an edge of absorption, by 0.7 eV on average, and was usually too wide."}, "notes": ["Those differ slightly, which adds to the error of any difference between the runs, and can by itself fail a check.", "Whether the gap is direct is judged in the zone of the magnetic cell, which is twice as large as the crystal's primitive cell and folds its bands.", "Spin–orbit coupling, which is left out, may change this gap.", "An atomic sphere holds only a third to three quarters of a 4d or 5d ion's spin.", "The remaining notes are on the crystal's structure and ground state.", "The gap in r²SCAN+U may be too narrow, but a U on Mo or W can also open a gap in a crystal that is really a metal.", "The magnetic orders were compared without spin–orbit coupling, which is strong on W, and can change which is lowest.", "r²SCAN+U can choose the wrong magnetic order, or give one to a crystal that really has none."], "caution": "Some of these results are doubtful; see the notes after them.", "values": {"band_gap_eV": 0.98, "gap_type": "indirect", "least_direct_gap_eV": 1.05, "band_gap_with_spin_orbit_eV": null, "sizes_of_the_largest_moments_within_atomic_spheres_μB": {"Co": 2.54, "W": 0.36}}, "structure": {"cell": {"a": 4.993, "b": 5.557, "c": 9.071, "alpha": 90.46, "beta": 89.26, "gamma": 89.06}, "sites": [["Co", "2i", 0.2441, 0.1468, 0.2602], ["Al", "2i", 0.2549, 0.1577, 0.7409], ["W", "2i", 0.2446, 0.6777, 0.9969], ["W", "2i", 0.2444, 0.6625, 0.4962], ["O", "2i", 0.0641, 0.384, 0.1108], ["O", "2i", 0.0696, 0.8604, 0.1352], ["O", "2i", 0.0837, 0.3799, 0.6235], ["O", "2i", 0.1208, 0.8888, 0.6328], ["O", "2i", 0.3843, 0.8955, 0.8745], ["O", "2i", 0.4102, 0.3839, 0.3923], ["O", "2i", 0.4246, 0.3835, 0.8906], ["O", "2i", 0.425, 0.8665, 0.356]], "relaxed_in": "r²SCAN+U (U = 2.3 eV on Co and 3 eV on W)", "starting_structure": "a calculated one from the Materials Project"}, "ground_state": {"method": "r²SCAN+U", "program": "dft", "energy_above_hull_meV_per_atom": 52, "band_gap_eV": 1.05, "band_gap_with_spin_orbit_eV": 1.03, "magnetic_order": "antiferromagnetic"}, "notes_on_the_results": {"notes": ["HSE06 can hold up moments and open a false gap in a compound of a 4d or 5d metal that is really a metal, as many ruthenates and molybdates are.", "HSE06 with spin–orbit coupling isn't set up here for magnets. The change that the coupling makes in r²SCAN+U would leave a gap of 0.96 eV, but what it does to this partly filled shell there needn't hold in HSE06.", "The remaining notes are on the crystal's structure and ground state.", "A U works against bonds between atoms of Mo or W, and favours moments in their place. In this crystal, atoms of Mo or W have moments, and their polyhedra share edges or faces. Not all such neighbours really bond. But if these do, their moments, their couplings and the gap may be false, and a form with shorter bonds may be more stable. An oxide may also seem much more stable than it is: of 36 with such moments, the U lowered the energy above the hull in 28, and by over 100 meV per atom in 11."]}, "run_times": {"this_property": ["HSE06 single point with band energies (48 atoms, 18 k-points, bands at 7 k-points, spin-polarised): 1.9 min on 32 vCPUs (AMD EPYC).", "PBEsol+U single point, 2 runs (48 atoms, 6 k-points, spin-polarised): 16 to 23 s each on 4 vCPUs (AMD EPYC).", "PBEsol+U search for the lowest filling of the orbitals (48 atoms, 6 k-points, spin-polarised, light settings): 4.9 min on 4 vCPUs (AMD EPYC).", "HSE06 single point with band energies (48 atoms, 18 k-points, bands at 7 k-points, spin-polarised): 20 min on 32 vCPUs (AMD EPYC).", "Together these used 12 vCPU-hours."]}}